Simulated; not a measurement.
{"material": "amorphous SiO₂/largely crystalline HfO₂ with an oxide layer of 75% Ge and 25% Pa", "family": "dipole layers between amorphous silica and largely crystalline hafnia", "design": {"dopant": "Pa", "codopant": "Ge", "share": 75}, "added_cations_1e14_per_cm2": {"Ge": 5.44, "Pa": 1.81}, "method": "Learned potentials made this structure. NEP89 quenched the two films, and PET-MAD relaxed them, and then, with every mass set to 25 u, melted the middle of the stack at 5000 K, held it at 3200 K for 4.5 ps, cooled it to 1400 K in 9 ps and then to 100 K, and relaxed it. r²SCAN at 500 eV (PAW, Γ point, dipole correction) then relaxed it for up to 12 steps, towards 0.12 eV/Å. Atoms tagged 0 stayed where the potentials put them, and those tagged 2 moved as one body. The undoped stacks' and crystalline oxides' values were calculated beforehand in the DFT code, with the same PAW files. A threshold shift is the vacuum step of a blank, which is the same stack with a layer of HfO₂, less this stack's.", "check_against_measurements": "This method missed its check: for six elements, differences between mean shifts were 0.32 V off, where 0.25 was allowed and predicting no change gives 0.44. That supports a large change's direction, and not its size. The other quantities are unchecked. No measured shift was compared for Ge. No measured shift was compared for Pa.", "limits": "There is no silicon channel, gate metal or fixed charge, and the layer was put at the interface by hand. The potentials have no explicit long-range electrostatics. PET-MAD's energies favour large dipoles more than r²SCAN's do, so it probably exaggerates differences between layers. The slab's free faces can set its gap. The melt's height is fixed by an assumed volume for each oxide, which the added thickness mostly repeats.", "note": "This is one small glass. Its step scatters from glass to glass by 0.6 to 1.2 V, depending on the layer, so only the mean of many is a prediction. A state's shares are as the DFT code divides it among the atoms, and another division would give other shares.", "zero_of_the_shifts": "The blank only adds HfO₂ to HfO₂, which should shift nothing, yet its vacuum step lies 0.26 ± 0.05 V from that of the stack with no layer, for an unknown cause. So the zero of these shifts is unsure by about that much, and those from the blank were mostly more negative than the measured ones. This layer's mean shift is negative from the blank and positive from the stack with no layer, so the calculation doesn't show which way it moves a threshold.", "threshold_shift_of_all_cells_V": {"mean": -0.126, "standard_error": 0.066, "cells": 125, "mean_from_the_stack_with_no_layer": 0.135}, "r2SCAN": {"vacuum_step_hafnia_less_silica_eV": -1.754, "slab_gap_eV": 2.856, "highest_filled_state_shares": {"O": 0.95, "Si": 0.0, "Hf": 0.02, "Ge": 0.01, "Pa": 0.02}, "lowest_empty_state_shares": {"O": 0.13, "Si": 0.0, "Hf": 0.02, "Ge": 0.01, "Pa": 0.84}, "threshold_shift_V": -0.1, "largest_force_left_eV_per_angstrom": 0.119, "dopants": {"Ge": {"effective_coordination_number": 4.17, "oxygen_bond_angstrom": 1.792, "share_of_its_oxygens_on_Si": 0.2, "share_of_its_oxygens_on_Hf": 0.6}, "Pa": {"effective_coordination_number": 5.25, "oxygen_bond_angstrom": 2.151, "share_of_its_oxygens_on_Si": 0.17, "share_of_its_oxygens_on_Hf": 0.67}}, "Si_O_Si_bridges": 45, "oxygens_on_one_Si": 6, "O_O_bonds": 0}, "structure_from_the_learned_potentials": {"cell_angstrom": [10.5, 10.5, 29.0], "elements": "O O O O O O O O O O Si O O Si O Si O Si Si Si O O Si O Si Si O O O O O O O O O Si Si Si Si O O O O Si Si Si Si O O O O O O Si O Si Si Si O Si Si O O O Si O O O O O O O Hf O O Hf O O O Hf Hf O Hf O Hf Hf Hf Hf O Hf O O Hf O O O Hf Hf Hf O O O O O O O O O O O O Hf Hf O Hf Hf O O O Hf O O Hf O O O O O Hf O O O O O O Hf O O Hf O O O O Hf O O Ge O O O O O Pa O Ge O O O O O Ge Ge O O Ge Pa O Ge O", "tags": "0000001010011001100101110011100000010111111100110101001010111010101111111112112222111122112121221122222111122212112212111111212121221221221122221111111111111111111111111", "positions_angstrom": [[5.554, 1.892, 6.056], [6.562, 4.452, 5.548], [10.26, 9.547, 7.494], [0.335, 1.472, 8.612], [4.855, 10.169, 7.421], [3.696, 0.195, 5.08], [9.634, 4.529, 11.246], [0.95, 10.071, 5.167], [0.024, 6.556, 12.759], [6.982, 8.707, 7.522], [5.445, 3.518, 6.35], [3.512, 7.273, 13.528], [4.64, 0.997, 11.235], [2.313, 3.588, 5.984], [0.058, 5.784, 7.759], [3.734, 6.66, 9.309], [3.705, 4.885, 15.372], [0.138, 5.9, 6.145], [1.889, 1.726, 8.216], [4.435, 7.56, 12.256], [4.656, 7.613, 8.326], [2.237, 6.828, 8.699], [1.222, 9.612, 14.602], [7.942, 3.704, 9.431], [2.177, 0.62, 5.54], [10.296, 10.442, 8.822], [7.07, 4.32, 11.823], [1.304, 9.396, 12.977], [8.523, 2.124, 11.401], [8.821, 9.131, 5.463], [3.919, 3.954, 5.892], [5.776, 3.847, 7.94], [0.394, 7.495, 5.795], [2.238, 0.575, 7.148], [6.264, 9.827, 5.28], [5.586, 10.188, 11.247], [7.304, 8.705, 5.908], [3.398, 1.788, 11.974], [0.953, 5.925, 9.093], [1.592, 8.242, 15.454], [8.836, 0.123, 9.551], [6.352, 5.789, 9.85], [3.748, 7.252, 10.818], [2.898, 3.794, 9.968], [7.601, 5.665, 5.99], [6.919, 4.729, 8.744], [8.548, 0.54, 11.12], [4.947, 9.097, 12.254], [7.612, 5.646, 7.613], [3.884, 5.003, 9.419], [9.173, 5.46, 5.544], [9.816, 0.079, 12.003], [2.057, 3.175, 7.532], [10.387, 9.056, 5.951], [0.8, 9.854, 10.053], [5.102, 0.3, 5.936], [6.807, 5.878, 11.418], [5.566, 8.991, 8.286], [1.44, 4.52, 9.781], [0.886, 10.316, 11.663], [8.317, 3.631, 11.015], [7.103, 7.134, 5.453], [5.74, 6.578, 12.373], [1.957, 2.213, 5.118], [9.732, 6.144, 11.406], [1.336, 4.87, 5.634], [5.712, 9.523, 9.777], [8.206, 6.713, 11.466], [3.312, 3.362, 11.482], [0.036, 6.736, 10.151], [2.876, 2.188, 9.429], [7.13, 10.489, 11.644], [4.742, 3.042, 18.603], [9.998, 7.23, 18.492], [8.285, 6.975, 20.276], [1.329, 7.246, 22.388], [6.566, 9.589, 15.224], [6.38, 1.779, 18.148], [8.329, 5.881, 23.863], [10.079, 4.581, 23.492], [4.831, 1.997, 22.391], [4.831, 5.878, 23.86], [10.129, 5.607, 19.819], [10.178, 1.859, 18.385], [1.445, 3.054, 18.65], [1.34, 8.318, 18.606], [6.577, 9.83, 23.49], [6.582, 4.585, 23.49], [1.487, 2.824, 14.209], [6.472, 0.342, 19.671], [6.578, 8.358, 22.098], [3.086, 1.769, 18.534], [1.328, 1.996, 22.392], [1.545, 2.9, 16.634], [1.328, 8.686, 23.913], [8.327, 0.628, 23.867], [4.725, 8.317, 18.334], [10.106, 0.421, 19.791], [10.077, 9.832, 23.491], [3.08, 3.107, 22.106], [10.079, 3.108, 22.104], [8.326, 8.687, 23.91], [4.832, 3.438, 23.917], [4.858, 4.452, 20.086], [1.278, 9.672, 20.099], [3.03, 9.445, 18.248], [3.141, 4.287, 18.251], [4.826, 0.628, 23.862], [10.079, 8.357, 22.1], [3.079, 8.359, 22.1], [1.375, 4.503, 20.117], [8.328, 7.246, 22.385], [3.096, 5.644, 19.755], [8.284, 0.87, 16.79], [4.828, 7.246, 22.386], [3.08, 4.581, 23.493], [1.273, 1.698, 20.292], [1.33, 5.877, 23.861], [10.228, 4.367, 18.218], [6.564, 5.603, 19.742], [1.388, 7.014, 20.227], [4.321, 1.741, 16.136], [6.201, 0.805, 16.162], [4.898, 7.599, 16.388], [8.33, 3.438, 23.917], [8.281, 1.628, 20.144], [10.076, 5.829, 21.905], [4.913, 1.734, 20.242], [8.329, 1.995, 22.392], [4.84, 9.663, 20.068], [1.328, 3.435, 23.92], [3.072, 0.58, 21.906], [6.832, 7.2, 18.244], [3.079, 5.83, 21.906], [10.075, 0.579, 21.907], [3.095, 0.285, 19.843], [4.829, 8.686, 23.914], [6.576, 0.58, 21.906], [6.969, 7.688, 15.856], [2.832, 6.933, 18.073], [1.326, 0.627, 23.865], [6.581, 5.83, 21.903], [6.582, 3.108, 22.103], [3.078, 9.833, 23.491], [1.96, 1.032, 11.725], [8.311, 9.62, 19.593], [2.886, 1.86, 15.029], [8.787, 4.684, 13.837], [0.038, 9.853, 17.918], [7.024, 5.573, 15.759], [0.592, 5.448, 15.229], [2.207, 0.239, 15.182], [2.99, 6.574, 15.501], [3.824, 1.786, 13.528], [9.399, 10.07, 16.565], [5.951, 9.881, 17.832], [9.295, 3.437, 15.978], [10.178, 10.021, 15.033], [8.674, 7.416, 14.739], [6.522, 4.256, 18.18], [7.71, 4.112, 15.12], [9.708, 6.15, 14.243], [8.35, 4.481, 19.923], [6.844, 2.641, 15.325], [0.523, 3.641, 15.436], [8.413, 3.039, 18.179], [4.811, 6.98, 20.006], [8.378, 8.036, 18.765], [8.416, 8.633, 17.015]]}, "structure_after_r2SCAN": {"cell_angstrom": [10.5, 10.5, 29.0], "elements": "O O O O O O O O O O Si O O Si O Si O Si Si Si O O Si O Si Si O O O O O O O O O Si Si Si Si O O O O Si Si Si Si O O O O O O Si O Si Si Si O Si Si O O O Si O O O O O O O Hf O O Hf O O O Hf Hf O Hf O Hf Hf Hf Hf O Hf O O Hf O O O Hf Hf Hf O O O O O O O O O O O O Hf Hf O Hf Hf O O O Hf O O Hf O O O O O Hf O O O O O O Hf O O Hf O O O O Hf O O Ge O O O O O Pa O Ge O O O O O Ge Ge O O Ge Pa O Ge O", "tags": "0000001010011001100101110011100000010111111100110101001010111010101111111112112222111122112121221122222111122212112212111111212121221221221122221111111111111111111111111", "positions_angstrom": [[5.554, 1.892, 6.056], [6.562, 4.452, 5.548], [10.26, 9.547, 7.494], [0.335, 1.472, 8.612], [4.855, 10.169, 7.421], [3.696, 0.195, 5.08], [9.655, 4.427, 11.162], [0.95, 10.071, 5.167], [0.093, 6.315, 12.776], [6.982, 8.707, 7.522], [5.445, 3.518, 6.35], [3.552, 7.11, 13.469], [4.733, 1.005, 11.331], [2.313, 3.588, 5.984], [0.058, 5.784, 7.759], [3.764, 6.618, 9.292], [3.35, 4.491, 15.174], [0.138, 5.9, 6.145], [1.889, 1.726, 8.216], [4.469, 7.518, 12.223], [4.656, 7.613, 8.326], [2.275, 6.771, 8.666], [1.226, 9.416, 14.516], [7.911, 3.668, 9.417], [2.177, 0.62, 5.54], [10.296, 10.442, 8.822], [7.087, 4.313, 11.817], [1.324, 9.256, 12.882], [8.415, 2.064, 11.405], [8.821, 9.131, 5.463], [3.919, 3.954, 5.892], [5.776, 3.847, 7.94], [0.394, 7.495, 5.795], [2.238, 0.575, 7.148], [6.264, 9.827, 5.28], [5.615, 10.152, 11.27], [7.304, 8.705, 5.908], [3.427, 1.742, 12.018], [0.992, 5.88, 9.072], [1.553, 8.018, 15.358], [8.84, 0.1, 9.562], [6.39, 5.804, 9.855], [3.781, 7.197, 10.801], [2.932, 3.752, 9.982], [7.601, 5.665, 5.99], [6.919, 4.729, 8.744], [8.56, 0.486, 11.136], [4.902, 9.075, 12.249], [7.612, 5.646, 7.613], [3.923, 4.962, 9.438], [9.173, 5.46, 5.544], [9.874, 0.105, 11.99], [2.057, 3.175, 7.532], [10.387, 9.056, 5.951], [0.807, 9.822, 10.021], [5.102, 0.3, 5.936], [6.871, 5.876, 11.412], [5.566, 8.991, 8.286], [1.477, 4.481, 9.775], [0.925, 10.26, 11.628], [8.3, 3.572, 10.99], [7.103, 7.134, 5.453], [5.836, 6.627, 12.363], [1.957, 2.213, 5.118], [9.809, 6.027, 11.383], [1.336, 4.87, 5.634], [5.706, 9.528, 9.782], [8.302, 6.642, 11.483], [3.322, 3.31, 11.502], [0.117, 6.683, 10.173], [2.904, 2.163, 9.415], [7.177, 10.354, 11.68], [4.572, 2.626, 18.22], [9.868, 6.874, 18.246], [8.164, 6.611, 20.042], [1.195, 6.871, 22.156], [6.406, 9.257, 15.029], [6.309, 1.426, 17.925], [8.195, 5.505, 23.631], [9.945, 4.206, 23.26], [4.697, 1.622, 22.159], [4.697, 5.502, 23.628], [10.01, 5.262, 19.592], [10.041, 1.486, 18.173], [1.283, 2.693, 18.47], [1.219, 7.96, 18.356], [6.443, 9.454, 23.258], [6.448, 4.209, 23.258], [1.238, 2.541, 14.008], [6.327, -0.018, 19.455], [6.444, 7.982, 21.866], [2.893, 1.392, 18.334], [1.194, 1.62, 22.16], [1.424, 2.541, 16.402], [1.194, 8.311, 23.681], [8.193, 0.253, 23.635], [4.598, 7.963, 18.14], [9.978, 0.037, 19.567], [9.943, 9.456, 23.259], [2.946, 2.732, 21.874], [9.945, 2.732, 21.872], [8.192, 8.312, 23.678], [4.698, 3.062, 23.685], [4.721, 4.081, 19.777], [1.139, 9.292, 19.869], [2.912, 9.089, 18.042], [2.96, 3.905, 18.022], [4.692, 0.253, 23.63], [9.945, 7.982, 21.868], [2.945, 7.983, 21.868], [1.253, 4.134, 19.935], [8.194, 6.87, 22.153], [2.974, 5.257, 19.517], [8.157, 0.522, 16.559], [4.694, 6.87, 22.154], [2.946, 4.206, 23.261], [1.129, 1.324, 20.083], [1.196, 5.501, 23.629], [10.116, 3.993, 18.044], [6.412, 5.214, 19.489], [1.251, 6.645, 19.98], [4.248, 1.664, 16.175], [6.12, 0.493, 15.933], [4.788, 7.213, 16.214], [8.196, 3.063, 23.685], [8.147, 1.269, 19.921], [9.942, 5.453, 21.673], [4.772, 1.362, 19.967], [8.195, 1.619, 22.16], [4.719, 9.284, 19.873], [1.194, 3.06, 23.688], [2.937, 0.204, 21.674], [6.718, 6.836, 17.996], [2.945, 5.455, 21.674], [9.941, 0.204, 21.675], [2.964, -0.086, 19.623], [4.694, 8.31, 23.682], [6.442, 0.204, 21.674], [6.825, 7.347, 15.643], [2.726, 6.576, 17.851], [1.192, 0.252, 23.633], [6.447, 5.454, 21.671], [6.448, 2.733, 21.871], [2.943, 9.457, 23.259], [2.045, 0.925, 11.695], [8.182, 9.256, 19.376], [2.722, 1.759, 15.048], [8.874, 4.312, 13.746], [-0.095, 9.493, 17.706], [6.824, 5.231, 15.388], [0.468, 5.156, 15.247], [2.189, 0.052, 15.125], [2.885, 6.27, 15.319], [3.754, 1.743, 13.6], [9.28, 9.722, 16.349], [5.797, 9.548, 17.629], [9.113, 3.121, 15.888], [10.147, 9.762, 14.868], [8.593, 7.09, 14.628], [6.408, 3.905, 17.902], [7.599, 3.772, 14.879], [9.668, 5.854, 14.18], [8.206, 4.123, 19.69], [6.755, 2.273, 15.005], [0.314, 3.333, 15.246], [8.265, 2.664, 18.018], [4.691, 6.613, 19.792], [8.252, 7.676, 18.534], [8.263, 8.32, 16.803]]}, "run_times": ["melt and quench of 2 cells with the learned potential PET-MAD, 64 runs (169 atoms): 3,075 to 6,263 s each on 4 vCPUs (AMD EPYC, Intel Xeon).", "r²SCAN relaxation, 128 runs (169 atoms): 196 to 2,552 s each on 16 vCPUs (AMD EPYC, Intel Xeon).", "HSE06 single point, 4 runs (169 atoms): 433 to 587 s each on 16 vCPUs (AMD EPYC)."]}